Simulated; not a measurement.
{"formula": "BaAgScF6", "space_group": "P-31c", "property": "spin–orbit splittings at the band edges", "method": {"name": "r²SCAN with spin–orbit coupling", "program": "dft", "known_error": "In our tests on 11 semiconductors with no atom heavier than tellurium, r²SCAN's split-off energies were typically 5% under the measured ones (in Carrier and Wei, arXiv:cond-mat/0403409), while its gaps are usually too narrow, and its spin splittings have had only one test against measurement (Sakano et al., arXiv:1205.3005)."}, "notes": ["The bands, and so the gap, were made self-consistent with spin–orbit coupling, with no atom moved.", "The crystal has an inversion, which with time reversal keeps every level twofold, so no band's spins are split.", "The remaining notes are on the crystal's structure and ground state.", "r²SCAN puts Cu's and Ag's filled d levels too high, so such a compound's gap is typically 1 to 2 eV too narrow, and can close."], "values": {"r²SCAN_gap_without_the_coupling_eV": 3.7, "r²SCAN_gap_with_the_coupling_eV": 3.61, "valence_top_at": "Γ", "conduction_bottom_at": "Γ", "valence_spin_splitting_meV": 0, "valence_spin_splitting_coefficient_α_eV_Å": 0, "conduction_spin_splitting_meV": 0, "conduction_spin_splitting_coefficient_α_eV_Å": 0}, "structure": {"cell": {"a": 5.916, "c": 10.698}, "sites": [["Ag", "2c", "1/3", "2/3", 0.25], ["Ba", "2b", 0, 0, 0], ["Sc", "2d", "2/3", "1/3", 0.25], ["F", "12i", 0.0542, 0.3837, 0.6423]], "relaxed_in": "r²SCAN", "starting_structure": "a calculated one from the Alexandria database"}, "ground_state": {"method": "r²SCAN", "program": "dft", "energy_above_hull_meV_per_atom": 68, "magnetic_order": "none"}, "notes_on_the_results": {"notes": ["Without the coupling, neither edge is a threefold level that lies clear of the other bands, so no split-off energy is given."]}, "run_times": {"this_property": ["r²SCAN+SOC single point with band energies (18 atoms, 48 k-points, with a search for the band edges over many further k-points): 17 s on 16 vCPUs (AMD EPYC)."]}}